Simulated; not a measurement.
{"formula": "Cs2NpBr8", "space_group": "C2/m", "property": "magnetic ground state among collinear orders", "method": {"name": "r²SCAN+rVV10", "program": "dft", "known_error": "On compounds of Ce, Yb and the actinides in our tests, it told rightly whether a magnet has a net moment or is an antiferromagnet in 29 of 41, and gave moments to 30 of 43 that have no magnetic order."}, "notes": ["The moments are spins alone, and a site's is that within a sphere whose radius is about 0.4 of its atom's shortest bond.", "The values with spin–orbit coupling rest on a further run, with no atom moved and the spins started along c. All the others leave it out. A small change in an actinide's spin doesn't show that the coupling matters little.", "A partly filled 5f shell has several states in r²SCAN, and a calculation can end in one that is up to 0.1 eV per atom above the lowest, with another gap and another ranking of the magnetic orders.", "The moments on neptunium are the spins alone, without the orbital moment, which opposes the spin and is usually as large or larger. The real moments on neptunium, and their order, may be quite different, or they may vanish.", "r²SCAN puts the filled 5f levels of neptunium too high and the empty ones too low, so the real gap may be much wider than r²SCAN's, as it was by 1.5 to 2 eV in our tests of three dioxides."], "caution": "Some of these results are doubtful; see the notes after them.", "structure": {"cell": {"a": 11.626, "b": 10.958, "c": 8.645, "beta": 119.93}, "sites": [["Cs", "4i", 0.2137, 0, 0.614], ["Np", "2a", 0, 0, 0], ["Br", "4i", 0.2718, 0, 0.247], ["Br", "4i", 0.4342, 0, 0.0719], ["Br", "8j", 0.0284, 0.1725, 0.788]], "relaxed_in": "r²SCAN+rVV10", "starting_structure": "a calculated one from the Alexandria database"}, "values": {"magnetic_order": "ferromagnetic", "kind_of_order_is_decided_in_this_method": false, "net_moment_μB_per_formula_unit": 3.0, "magnetisation_T": 0.073, "site_moments_μB": {"Np": 2.97}, "with_spin_orbit": {"sizes_of_spin_moments_μB": {"Np": 2.83}, "net_spin_moment_μB_per_formula_unit": 2.88}, "without_it_on_the_same_k_points": {"sizes_of_spin_moments_μB": {"Np": 2.97}, "net_spin_moment_μB_per_formula_unit": 3.0}, "list_of_orders": [{"order": "spins opposed in none of the Np–Np pairs at 7.99 Å and all at 8.64 Å", "energy_meV_per_magnetic_atom": -0.5}, {"order": "spins opposed in all of the Np–Np pairs at 7.99 Å and all at 8.64 Å", "energy_meV_per_magnetic_atom": -0.3}, {"order": "spins opposed in half of the Np–Np pairs at 7.99 Å and all at 8.64 Å", "energy_meV_per_magnetic_atom": -0.1}, {"order": "spins opposed in all of the Np–Np pairs at 7.99 Å and none at 8.64 Å", "energy_meV_per_magnetic_atom": -0.1}, {"order": "parallel spins", "energy_meV_per_magnetic_atom": 0}]}, "ground_state": {"method": "r²SCAN+rVV10", "program": "dft", "energy_above_hull_meV_per_atom": 100}, "notes_on_the_results": {"notes": ["By their coarse meshes of k-points, the list's energies can be several meV off.", "The magnetic order is undecided, since the lowest states are too close to rank with confidence. One of them has opposed spins and no net moment, and the values are for another. The spins lie 8.0 Å or more apart and hardly couple, so they would be paramagnetic at all but the lowest temperatures.", "No state is clearly lower than this one, of those found from 11 collinear starts. The list's distances and energies, per Np, are from rougher runs with fewer k-points, on the structure relaxed from parallel spins. With the full k-points, and relaxed only where that promised a gain, the best other state lies 0.1 meV per Np lower. That is so slight that parallel spins are shown by convention. In the rougher runs, an opposed order at −0.1 meV per Np has a gap in r²SCAN+rVV10 that is 0.13 eV wider than parallel spins'. The list leaves out further states, from −0.1 up."]}}